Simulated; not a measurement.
{"series": "Guests put into the same voids of amorphous TaC, in which only the guest changes", "guest": "Rh", "host": "amorphous TaC", "what": "One extra Rh atom, put in turn into each cell's roomiest void and the roomiest that lies 4.5 Å or more from that, and the lowest way that was found out of the place in which it comes to rest. That can be the site of a host atom, which it has pushed away. These are single hops, often uphill or with neighbours moving too, and not a path across the film.", "method": "Plane-wave PAW DFT in our DFT code, in neutral cells at the host's own lattice, with a Gaussian smearing of 0.1 eV and no vibrational terms. r²SCAN relaxed the atoms to about 0.025 eV/Å, and ran climbing-image elastic bands to 0.06, at the one k-point (¼, ¼, ¼) and without the program's default test that a top has only one unstable direction. Its energies are single points with a search for lower electronic states, on a shifted 2×2×2 mesh, with a smooth cutoff centred on 510 eV, and are extrapolated to no smearing. PBEsol and RPBE have the same structures, scaled to the host's volume in that functional, with no relaxation or search of their own, so a very low barrier can come out negative. They start from r²SCAN's state, or for a foreign guest from V to Ni afresh, with a moment on it.", "search": "The learned potential PET-MAD-S 1.6 let the guest fall, up to six times, to any lower state that it found within 2 Å or behind a barrier under 0.3 eV. It then pulled it in up to 16 directions until it rested in a well 2 Å or more away, and relaxed up to six of those paths. r²SCAN ran up to four of the lowest. From r²SCAN's start, another learned potential then made bands to up to 32 points around the guest, and r²SCAN ran up to three of the lowest. Where r²SCAN met a lower start, both searches proposed again from there, for up to six rounds in all. r²SCAN's lowest band from the last start that moves the guest 1.8 Å or more is given, with any that ends in a well preferred. In 3 of the voids a like guest's result pointed to a much lower path or site, so its path, or its whole structure with this guest in its place, was tried too, with more rounds from any lower start. ", "definitions": "The solution energy is the cell's with the guest, less the host's and that of an atom of the guest's element. Where the host relaxed to a lower state once the guest was taken out, that state is the reference (host_settled_by_eV). The barrier is the path's top over its start, and the top over the element is the sum of those two. Any settling of the glass along the path counts in its top and end. An element's reference is its crystal, relaxed in each functional: face-centred cubic Rh. A rate is (kT/h) exp(−barrier/kT), with that prefactor assumed, for a guest that is already at the start. It ignores the hop back, and so is no rate of diffusion. Neighbours lie within 0.45 Å of the sum of the two covalent radii. Charges and volumes are Bader's, and are null where the program warned of unstable basins at or beside the guest, and for Be, whose charges proved erratic. Moments are Hirshfeld's, and in a host that is otherwise no magnet a small one on the cell alone may be an artefact. atoms_near lists those within 3.6 Å of the guest, by their x, y and z from it in Å. band is at the one k-point, and gives each image's distance of the guest from its start in Å, and its energy in eV. Of the other bands, an unfinished one was usually stopped as too high, so its top is no saddle, and one to no well ends under 0.05 eV below its top. band's_warnings are the program's own codes. estimated_change_at_a_relaxed_volume_eV comes from the pressures and the bulk modulus, and isn't included in any value.", "lab_check": "This missed its check. It rests on three loose measurements of Cu's activation energy, with a mark of 25% on average. The last probably includes the energy of solution, and our mean top over the element is 58% under it. We found no value that we could use for amorphous Ta–N, Ta–Si–N, Ti–Si–N, W–N or a carbide. In 32 scored cases in metallic glasses the same barrier was on average 53% off, and too low in all. So these single hops' barriers and rates shouldn't be taken for those of long-range diffusion. No solution energy was checked.", "known_errors": "Sites differ, so in nitrides and carbides a case's mean solution energy has a standard error of about 0.24 eV (34% of its typical size), and its mean barrier one of 0.23 eV (18%). In other hosts those are 0.16 eV (26%) and 0.18 eV (16%). A missed path leaves a barrier too high, and a missed site leaves a solution energy too high and usually its barrier too low. A settling of the glass that no run exposed counts as binding, and leaves a solution energy too low. The later rounds of the search lowered the first round's top by over 0.1 eV in 161 of 791 voids. In 5% of hops the motion across the top is chiefly the host's, so the barrier of the guest's own step may differ. In 15 cases, a search twice as hard from another seed moved 90 solution energies by a mean of 0.24 eV (31% of their mean size): 22 down and 14 up by over 0.1 eV, and at worst by 2.0. It moved 88 barriers by a mean of 0.29 eV (22% of their mean size): 22 down and 24 up by over 0.1 eV, and at worst by 2.5. It moved those 15 cases' mean barriers by a mean of 0.16 eV (12% of their mean size). Going from the one k-point to the mesh moved 1309 barriers of voids and vacancies by a mean of 0.05 eV (5% of their mean size), and a 3×3×3 mesh then moved 16 voids' barriers by a mean of 0.02 eV (1% of their mean size). VASP's r²SCAN, on the same structures, differed from 23 barriers by a mean of 0.005 eV (0.5% of their mean size). The test of a top's order left 13 voids' barriers unchanged, 12 of them in metallic glasses. Three more, in trial cells of nitrides, gave no comparison, as the repeat found a lower start. No larger cell was tried.", "the_host": {"cells": "3 periodic cells with no surface, chosen from four or five for a low energy and no strong Bragg peak, though so small a cell can be partly ordered or demixed. Learned potentials quenched them from the melt (NEP89, under 1 GPa, at about 800 K/ps; PET-MAD-S 1.6 at about 400 K/ps). The learned PET-MAD-S 1.6 annealed each briefly and kept whichever of 440 or more local disturbances, swaps of unlike atoms among them, lowered it, and r²SCAN relaxed it to about zero stress. Such a glass can still settle further, and a deposited film can be more porous, less pure or crystalline.", "atoms_in_a_cell": {"C": 56, "Ta": 56}, "in_r²SCAN_without_spin": {"density_g_cm3": 13.17, "one_cell's_rough_bulk_modulus_GPa": 240, "states_at_the_Fermi_level_per_eV_and_atom": 0.29, "mean_Bader_charges_e": {"C": -1.66, "Ta": 1.66}}}, "over_the_voids": {"solution_energy_eV": {"count": 6, "mean": {"r²SCAN": -1.13, "PBEsol": -1.52, "RPBE": -1.06}, "r²SCAN's_range": [-0.58], "r²SCAN's_standard_error": 0.17, "methods'_agreement_beyond_0.05_eV": {"on_each_member's_sign": {"agree": 6, "disagree": 0}, "on_each_pair's_order": {"agree": 14, "disagree": 0, "too_close_to_tell": 1}}}, "barrier_eV": {"count": 6, "mean": {"r²SCAN": 1.92, "PBEsol": 2.07, "RPBE": 1.82}, "r²SCAN's_range": [1.07, 2.62], "r²SCAN's_standard_error": 0.27, "methods'_agreement_beyond_0.05_eV": {"on_each_member's_sign": {"agree": 6, "disagree": 0}, "on_each_pair's_order": {"agree": 14, "disagree": 0, "too_close_to_tell": 1}}}, "top_over_the_element_eV": {"count": 6, "mean": {"r²SCAN": 0.79, "PBEsol": 0.55, "RPBE": 0.76}, "r²SCAN's_range": [-0.02, 1.6], "r²SCAN's_standard_error": 0.29, "methods'_agreement_beyond_0.05_eV": {"on_each_member's_sign": {"agree": 3, "disagree": 2, "too_close_to_tell": 1}, "on_each_pair's_order": {"agree": 11, "disagree": 2, "too_close_to_tell": 2}}}}, "voids": [{"cell": 1, "doubts": ["Some of these results are doubtful; see the notes after them."], "solution_energy_eV": {"r²SCAN": -1.09, "PBEsol": -1.34, "RPBE": -0.99}, "barrier_eV": {"r²SCAN": 1.07, "PBEsol": 1.38, "RPBE": 1.12}, "top_over_the_element_eV": {"r²SCAN": -0.02, "PBEsol": 0.04, "RPBE": 0.13}, "end_over_start_eV": {"r²SCAN": 0.66, "PBEsol": 1.14, "RPBE": 0.79}, "log10_of_the_hop's_rate_per_s": {"100 °C": {"r²SCAN": -1.6, "PBEsol": -5.8, "RPBE": -2.2, "spread": 4.2}, "400 °C": {"r²SCAN": 5.1, "PBEsol": 2.8, "RPBE": 4.8, "spread": 2.3}}, "host_settled_by_eV": {"r²SCAN": 0.79}, "in_r²SCAN": {"start's_distance_from_the_void_Å": 0.4, "at_the_start": {"neighbours": {"C": {"count": 2, "shortest_Å": 2.22, "mean_Å": 2.25}, "Ta": {"count": 8, "shortest_Å": 2.57, "mean_Å": 2.92}}, "charge_e": -0.77, "volume_Å³": 19.1, "moment_μB": 0.0, "atoms_near": "C -0.57 -0.77 2.00; C 2.18 -0.50 -0.46; Ta -1.24 -2.22 0.37; Ta -1.66 1.40 -1.54; Ta 1.51 0.61 -2.17; Ta 2.44 1.38 0.63; Ta -2.52 0.09 1.50; C 1.53 2.43 -0.91; Ta -0.80 -1.29 -2.67; Ta 0.97 0.45 2.94; C 0.92 2.36 1.94; C -0.25 -2.97 -1.36; Ta 1.92 -2.25 -1.63"}, "host_atoms_displaced_over_1_Å_at_the_start": {"C": 2}, "rise_in_the_cell's_pressure_on_insertion_GPa": 0.09, "estimated_change_at_a_relaxed_volume_eV": {"solution_energy": 0.0, "barrier": -0.07}, "at_the_top": {"neighbours": {"C": {"count": 3, "shortest_Å": 2.42, "mean_Å": 2.5}, "Ta": {"count": 8, "shortest_Å": 2.45, "mean_Å": 2.95}}, "charge_e": -0.83, "volume_Å³": 19.8, "moment_μB": 0.0, "atoms_near": "C 0.25 2.41 0.09; Ta -0.91 -2.27 -0.04; C -1.59 -0.86 -1.70; Ta 1.25 1.07 1.87; Ta -1.20 1.73 -1.40; C 2.56 0.33 0.37; Ta 1.95 1.79 -1.13; Ta -2.26 -0.22 2.04; C 0.50 1.53 -2.74; Ta 0.07 -0.46 -3.14; C 1.02 -2.86 0.97; Ta 2.78 -1.54 1.47; Ta 0.28 -2.06 2.84; C -1.70 -2.47 1.97"}, "moving_most_across_the_top": "the guest", "at_the_end": {"neighbours": {"C": {"count": 2, "shortest_Å": 2.22, "mean_Å": 2.4}, "Ta": {"count": 7, "shortest_Å": 2.48, "mean_Å": 2.84}}, "charge_e": -0.9, "volume_Å³": 19.7, "moment_μB": 0.0}, "jump_Å": 3.89, "neighbours_left_behind": 9, "other_atoms_that_moved_over_1_Å": ["Ta 1.2"], "band": [[0.0, 0.0], [0.4, 0.29], [1.2, 0.47], [1.3, 0.49], [1.4, 0.49], [1.4, 0.64], [1.8, 0.94], [2.5, 1.22], [3.0], [3.7, 1.1], [3.9, 1.05]], "other_bands'_tops_eV": ["1.76 (unfinished)", "3.05 (unfinished)", "3.59 (unfinished)"], "proposed_paths_that_gave_no_band": 1, "moved_with_spin": false, "rise_in_the_cell's_pressure_from_start_to_top_GPa": 1.18}, "notes_on_the_results": {"doubts": ["The host settled by 0.8 eV around this guest, so its cell is no longer quite the one that other guests met."]}}, {"cell": 1, "doubts": ["Some of these results are doubtful; see the notes after them."], "solution_energy_eV": {"PBEsol": -1.49, "RPBE": -1.05}, "barrier_eV": {"r²SCAN": 1.15, "PBEsol": 1.38, "RPBE": 1.18}, "top_over_the_element_eV": {"PBEsol": -0.12, "RPBE": 0.13}, "end_over_start_eV": {"r²SCAN": 0.82, "PBEsol": 1.03, "RPBE": 0.81}, "log10_of_the_hop's_rate_per_s": {"100 °C": {"r²SCAN": -2.7, "PBEsol": -5.7, "RPBE": -3.1, "spread": 3.0}, "400 °C": {"r²SCAN": 4.5, "PBEsol": 2.8, "RPBE": 4.3, "spread": 1.7}}, "host_settled_by_eV": {"r²SCAN": 0.5}, "in_r²SCAN": {"start's_distance_from_the_void_Å": 0.8, "at_the_start": {"neighbours": {"C": {"count": 4, "shortest_Å": 2.08, "mean_Å": 2.23}, "Ta": {"count": 8, "shortest_Å": 2.72, "mean_Å": 2.95}}, "charge_e": -0.17, "volume_Å³": 16.4, "moment_μB": 0.0, "atoms_near": "C -1.95 -0.16 -0.72; C 0.20 -2.05 -0.47; C 2.01 -0.13 -0.94; C 0.56 1.79 1.64; Ta -0.88 -1.06 -2.35; Ta 2.33 1.40 0.49; Ta 2.01 -1.85 0.75; Ta -1.56 -2.26 0.91; Ta 1.19 1.11 -2.52; Ta -1.79 1.86 -1.75; Ta -2.90 0.64 0.98; Ta 1.22 0.23 2.94; C 1.30 2.82 -1.10; C -2.07 2.69 0.26; C 2.99 -0.26 1.73"}, "host_atoms_displaced_over_1_Å_at_the_start": {"C": 4}, "rise_in_the_cell's_pressure_on_insertion_GPa": 0.54, "estimated_change_at_a_relaxed_volume_eV": {"solution_energy": 0.01, "barrier": -0.01}, "at_the_top": {"neighbours": {"C": {"count": 4, "shortest_Å": 2.01, "mean_Å": 2.14}, "Ta": {"count": 6, "shortest_Å": 2.65, "mean_Å": 2.95}}, "charge_e": -0.02, "volume_Å³": 16.4, "moment_μB": 0.0, "atoms_near": "C 1.26 -0.01 1.57; C -1.17 1.67 0.60; C -2.00 0.72 -0.17; C 1.74 0.81 -1.28; Ta -1.38 -0.17 -2.26; C -1.41 -2.11 -0.97; Ta 2.78 -0.64 0.19; Ta -2.39 -1.39 0.74; Ta -0.39 0.17 2.86; Ta 1.99 2.41 0.17; Ta 1.68 -0.90 -2.71; C 2.58 -2.16 -1.21"}, "moving_most_across_the_top": "the guest", "at_the_end": {"neighbours": {"C": {"count": 4, "shortest_Å": 2.04, "mean_Å": 2.09}, "Ta": {"count": 8, "shortest_Å": 2.73, "mean_Å": 3.06}}, "charge_e": 0.0, "volume_Å³": 16.4, "moment_μB": 0.0}, "jump_Å": 2.6, "neighbours_left_behind": 7, "other_atoms_that_moved_over_1_Å": ["Ta 1.6"], "band": [[0.0, 0.0], [0.6, 0.23], [1.2, 0.18], [1.2, 0.54], [1.2, 0.58], [1.2, 0.38], [1.5, 0.85], [2.1], [2.6, 0.97]], "other_bands'_tops_eV": ["2.32 (unfinished)", "2.92 (unfinished)", "3.13 (unfinished)"], "moved_with_spin": false, "rise_in_the_cell's_pressure_from_start_to_top_GPa": 0.59}, "notes_on_the_results": {"doubts": ["The host settled by 0.5 eV around this guest, so its cell is no longer quite the one that other guests met."]}}, {"cell": 2, "doubts": ["Some of these results are doubtful; see the notes after them."], "solution_energy_eV": {"r²SCAN": -0.58, "PBEsol": -1.06, "RPBE": -0.58}, "barrier_eV": {"r²SCAN": 1.91, "PBEsol": 1.89, "RPBE": 1.74}, "top_over_the_element_eV": {"r²SCAN": 1.33, "PBEsol": 0.82, "RPBE": 1.16}, "end_over_start_eV": {"r²SCAN": -0.74, "PBEsol": -0.66, "RPBE": -0.7}, "log10_of_the_hop's_rate_per_s": {"100 °C": {"r²SCAN": -12.9, "PBEsol": -12.6, "RPBE": -10.6, "spread": 2.3}, "400 °C": {"r²SCAN": -1.1, "PBEsol": -1.0, "RPBE": 0.1, "spread": 1.2}}, "in_r²SCAN": {"start's_distance_from_the_void_Å": 0.7, "at_the_start": {"neighbours": {"C": {"count": 4, "shortest_Å": 2.11, "mean_Å": 2.2}, "Ta": {"count": 9, "shortest_Å": 2.62, "mean_Å": 2.85}}, "charge_e": -0.18, "volume_Å³": 14.4, "moment_μB": 0.0}, "host_atoms_displaced_over_1_Å_at_the_start": {}, "rise_in_the_cell's_pressure_on_insertion_GPa": 0.72, "estimated_change_at_a_relaxed_volume_eV": {"solution_energy": -0.01, "barrier": -0.05}, "at_the_top": {"neighbours": {"C": {"count": 3, "shortest_Å": 2.17, "mean_Å": 2.27}, "Ta": {"count": 9, "shortest_Å": 2.68, "mean_Å": 2.88}}, "charge_e": -0.63, "volume_Å³": 17.7, "moment_μB": 0.0, "atoms_near": "C -0.69 -0.49 2.00; C -0.40 -1.95 -1.04; C -0.72 0.43 -2.25; Ta -1.32 -2.17 0.86; Ta 0.49 1.22 2.41; Ta 0.64 1.96 -1.83; Ta 1.04 -0.94 -2.37; Ta 2.81 0.25 0.20; Ta 1.16 -1.58 2.21; Ta -2.17 -1.07 -1.78; Ta -2.36 0.94 1.63; C -2.93 -0.86 0.16; C 2.40 0.73 -1.86; Ta 1.42 -2.80 -0.39; C 2.39 0.22 2.49; C -2.80 2.24 -0.13; C 2.87 -1.96 0.94"}, "moving_most_across_the_top": "C, 5.0 Å from the guest", "at_the_end": {"neighbours": {"C": {"count": 4, "shortest_Å": 2.08, "mean_Å": 2.16}, "Ta": {"count": 9, "shortest_Å": 2.62, "mean_Å": 2.87}}, "charge_e": -0.28, "volume_Å³": 14.9, "moment_μB": 0.0}, "jump_Å": 3.82, "neighbours_left_behind": 9, "other_atoms_that_moved_over_1_Å": [], "band": [[0.0, 0.0], [0.2, 1.04], [0.2, 1.77], [0.2, 1.82], [0.6, 1.29], [1.9, 1.19], [3.1, 0.75], [3.6, 0.73], [3.7, 0.51], [3.6, 0.13], [3.8, -0.82]], "other_bands'_tops_eV": ["2.03", "2.10", "2.97", "3.10", "2.95 (unfinished)"], "moved_with_spin": false, "rise_in_the_cell's_pressure_from_start_to_top_GPa": 1.11}, "notes_on_the_results": {"doubts": ["The motion across the top is chiefly that of other atoms, so the barrier of the hopping atom's own step may differ."]}}, {"cell": 2, "solution_energy_eV": {"r²SCAN": -1.33, "PBEsol": -1.72, "RPBE": -1.28}, "barrier_eV": {"r²SCAN": 2.62, "PBEsol": 2.84, "RPBE": 2.57}, "top_over_the_element_eV": {"r²SCAN": 1.3, "PBEsol": 1.12, "RPBE": 1.29}, "end_over_start_eV": {"r²SCAN": 2.31, "PBEsol": 2.42, "RPBE": 2.2}, "log10_of_the_hop's_rate_per_s": {"100 °C": {"r²SCAN": -22.5, "PBEsol": -25.4, "RPBE": -21.8, "spread": 3.6}, "400 °C": {"r²SCAN": -6.5, "PBEsol": -8.1, "RPBE": -6.1, "spread": 2.0}}, "in_r²SCAN": {"start's_distance_from_the_void_Å": 2.5, "at_the_start": {"neighbours": {"C": {"count": 4, "shortest_Å": 2.08, "mean_Å": 2.16}, "Ta": {"count": 9, "shortest_Å": 2.62, "mean_Å": 2.87}}, "charge_e": -0.28, "volume_Å³": 14.9, "moment_μB": 0.0, "atoms_near": "C -1.12 0.82 -1.56; C 0.47 1.74 1.08; C -1.41 -1.57 -0.31; C 2.05 -1.07 0.11; Ta 2.23 1.38 -0.10; Ta 1.40 -0.84 2.27; Ta 0.71 -2.69 -0.41; Ta -1.18 2.55 -0.36; Ta -1.44 -1.78 1.72; Ta -1.28 -1.16 -2.33; Ta -2.89 0.25 -0.28; Ta -0.85 1.11 2.57; Ta 0.68 1.07 -2.86; C 0.41 -2.77 1.91; C 3.31 -0.67 -0.48; C -2.51 1.90 1.36; C 0.45 -2.40 -2.49; C 0.92 3.10 -1.37"}, "host_atoms_displaced_over_1_Å_at_the_start": {}, "rise_in_the_cell's_pressure_on_insertion_GPa": 0.87, "estimated_change_at_a_relaxed_volume_eV": {"solution_energy": -0.01, "barrier": -0.08}, "at_the_top": {"neighbours": {"C": {"count": 4, "shortest_Å": 2.09, "mean_Å": 2.26}, "Ta": {"count": 8, "shortest_Å": 2.53, "mean_Å": 2.91}}, "charge_e": -0.34, "volume_Å³": 15.6, "moment_μB": 0.0, "atoms_near": "C 1.32 -0.35 1.58; C -0.67 -1.83 -0.84; C -1.99 1.30 -0.25; C 0.99 0.13 -2.23; Ta -0.33 1.76 -1.78; Ta 0.22 -2.32 1.10; Ta -2.45 -0.72 -0.40; Ta 1.08 2.08 1.16; C 2.60 -0.12 0.96; Ta 2.65 0.86 -1.10; Ta 1.69 -1.86 -1.77; Ta -0.66 -0.94 -3.22; C -0.54 2.44 2.38; C 2.07 -2.82 0.05; Ta 0.38 -0.29 3.49"}, "moving_most_across_the_top": "the guest", "at_the_end": {"neighbours": {"C": {"count": 4, "shortest_Å": 2.05, "mean_Å": 2.19}, "Ta": {"count": 7, "shortest_Å": 2.53, "mean_Å": 2.75}}, "charge_e": -0.38, "volume_Å³": 15.2, "moment_μB": 0.0}, "jump_Å": 2.24, "neighbours_left_behind": 8, "other_atoms_that_moved_over_1_Å": ["C 1.0"], "band": [[0.0, 0.0], [0.1, 0.16], [0.2, 0.21], [0.1, 0.61], [0.5, 1.39], [1.1, 2.23], [1.7, 2.65], [2.2, 2.23], [2.2, 2.28]], "band's_warnings": ["neb_end_point"], "other_bands'_tops_eV": ["2.92", "3.79 (unfinished)", "4.71 (unfinished)"], "moved_with_spin": false, "rise_in_the_cell's_pressure_from_start_to_top_GPa": 1.49}}, {"cell": 3, "doubts": ["Some of these results are doubtful; see the notes after them."], "solution_energy_eV": {"PBEsol": -2.34, "RPBE": -1.71}, "barrier_eV": {"r²SCAN": 2.27, "PBEsol": 2.25, "RPBE": 2.03}, "top_over_the_element_eV": {"PBEsol": -0.09, "RPBE": 0.33}, "end_over_start_eV": {"r²SCAN": 0.81, "PBEsol": 0.72, "RPBE": 0.61}, "log10_of_the_hop's_rate_per_s": {"100 °C": {"r²SCAN": -17.8, "PBEsol": -17.5, "RPBE": -14.6, "spread": 3.2}, "400 °C": {"r²SCAN": -3.8, "PBEsol": -3.7, "RPBE": -2.1, "spread": 1.7}}, "host_settled_by_eV": {"r²SCAN": 0.54}, "in_r²SCAN": {"start's_distance_from_the_void_Å": 0.3, "at_the_start": {"neighbours": {"C": {"count": 4, "shortest_Å": 2.08, "mean_Å": 2.15}, "Ta": {"count": 9, "shortest_Å": 2.85, "mean_Å": 3.08}}, "charge_e": -0.09, "volume_Å³": 16.0, "moment_μB": 0.0, "atoms_near": "C -1.87 -0.09 -0.91; C 1.08 -1.32 1.30; C -1.01 0.62 1.79; C 1.82 0.92 -0.85; Ta 0.77 -2.73 -0.31; Ta -2.23 -1.83 0.49; Ta 1.09 0.29 2.71; Ta 2.88 -0.58 0.28; Ta -0.64 2.74 1.16; C -1.90 -0.25 2.37; Ta -1.35 1.37 -2.41; Ta 1.71 -0.32 -2.64; C -3.22 0.29 -0.50; Ta -1.55 -1.56 -2.48; C -2.09 2.62 -0.33; Ta 2.37 2.50 0.54; C -0.15 -0.25 -3.51; C 2.47 -2.13 -1.35"}, "host_atoms_displaced_over_1_Å_at_the_start": {"C": 3, "Ta": 2}, "rise_in_the_cell's_pressure_on_insertion_GPa": -0.57, "estimated_change_at_a_relaxed_volume_eV": {"solution_energy": 0.0, "barrier": -0.04}, "at_the_top": {"neighbours": {"C": {"count": 5, "shortest_Å": 1.95, "mean_Å": 2.31}, "Ta": {"count": 6, "shortest_Å": 2.53, "mean_Å": 3.03}}, "charge_e": 0.04, "volume_Å³": 16.6, "moment_μB": 0.0}, "moving_most_across_the_top": "the guest", "at_the_end": {"neighbours": {"C": {"count": 4, "shortest_Å": 2.0, "mean_Å": 2.21}, "Ta": {"count": 8, "shortest_Å": 2.82, "mean_Å": 3.04}}, "charge_e": -0.04, "volume_Å³": 16.0, "moment_μB": 0.0}, "jump_Å": 2.61, "neighbours_left_behind": 9, "other_atoms_that_moved_over_1_Å": ["Ta 2.4", "C 2.2"], "band": [[0.0, 0.0], [0.1, 0.13], [0.2, -0.05], [0.5, 0.95], [0.5, 1.16], [0.4, 0.37], [0.2, 0.87], [1.3], [2.4, 1.12], [3.0, 1.01], [2.6, 1.03]], "band's_warnings": ["neb_end_point"], "other_bands'_tops_eV": ["2.65", "3.03 (unfinished)", "3.08 (unfinished)", "3.99 (unfinished)", "5.12 (unfinished)"], "proposed_paths_that_gave_no_band": 2, "moved_with_spin": false, "rise_in_the_cell's_pressure_from_start_to_top_GPa": 1.6}, "notes_on_the_results": {"doubts": ["The host settled by 0.5 eV around this guest, so its cell is no longer quite the one that other guests met."]}}, {"cell": 3, "solution_energy_eV": {"r²SCAN": -0.9, "PBEsol": -1.14, "RPBE": -0.77}, "barrier_eV": {"r²SCAN": 2.5, "PBEsol": 2.66, "RPBE": 2.28}, "top_over_the_element_eV": {"r²SCAN": 1.6, "PBEsol": 1.52, "RPBE": 1.51}, "end_over_start_eV": {"r²SCAN": 1.92, "PBEsol": 1.73, "RPBE": 1.6}, "log10_of_the_hop's_rate_per_s": {"100 °C": {"r²SCAN": -20.8, "PBEsol": -23.0, "RPBE": -17.9, "spread": 5.1}, "400 °C": {"r²SCAN": -5.6, "PBEsol": -6.8, "RPBE": -3.9, "spread": 2.9}}, "in_r²SCAN": {"start's_distance_from_the_void_Å": 0.5, "at_the_start": {"neighbours": {"C": {"count": 4, "shortest_Å": 2.14, "mean_Å": 2.19}, "Ta": {"count": 8, "shortest_Å": 2.67, "mean_Å": 2.93}}, "charge_e": -0.33, "volume_Å³": 15.6, "moment_μB": 0.0, "atoms_near": "C -1.05 -1.61 -0.95; C 1.67 -0.86 -1.04; C 1.24 1.23 1.36; C -1.33 -0.42 -1.76; Ta -0.58 0.63 2.52; Ta 0.73 -2.61 -0.09; Ta 0.07 2.70 0.33; C 1.63 -0.08 -2.23; Ta -2.14 -1.52 1.21; Ta -2.57 1.17 -0.71; Ta 2.79 1.00 -0.71; C -1.84 2.16 1.17; Ta 0.38 1.61 -2.60; Ta 2.24 -0.23 2.59; C -1.25 2.79 -1.61; C 1.58 2.88 -1.15; C 2.68 1.67 1.45; C 2.21 -2.26 1.52"}, "host_atoms_displaced_over_1_Å_at_the_start": {}, "rise_in_the_cell's_pressure_on_insertion_GPa": 0.89, "estimated_change_at_a_relaxed_volume_eV": {"solution_energy": -0.02, "barrier": -0.19}, "at_the_top": {"neighbours": {"C": {"count": 4, "shortest_Å": 2.01, "mean_Å": 2.04}, "Ta": {"count": 10, "shortest_Å": 2.56, "mean_Å": 3.18}}, "charge_e": -0.16, "volume_Å³": 16.9, "moment_μB": 0.0}, "moving_most_across_the_top": "the guest", "at_the_end": {"neighbours": {"C": {"count": 4, "shortest_Å": 1.99, "mean_Å": 2.26}, "Ta": {"count": 8, "shortest_Å": 2.59, "mean_Å": 2.94}}, "charge_e": -0.35, "volume_Å³": 15.6, "moment_μB": 0.0}, "jump_Å": 3.83, "neighbours_left_behind": 10, "other_atoms_that_moved_over_1_Å": ["C 1.1"], "band": [[0.0, 0.0], [0.1, 0.88], [0.7, 2.1], [1.6, 2.46], [2.2, 2.15], [2.5, 1.9], [2.9, 2.14], [3.0, 2.28], [3.2, 2.26], [3.8, 1.98], [3.8, 1.87]], "other_bands'_tops_eV": ["2.46", "2.46", "2.46", "2.46", "4.36 (unfinished)"], "moved_with_spin": false, "rise_in_the_cell's_pressure_from_start_to_top_GPa": 2.36}}], "run_times": ["a search for paths on the learned potential PET-MAD-S 1.6 (113 atoms): 5,553 s on 16 vCPUs (AMD EPYC).", "r²SCAN relaxations and elastic bands in our DFT code, for a guest in a void, 12 runs (113 atoms): 39 to 125 s each on one H200.", "searches for saddles and their ends with a learned potential, and not DFT, 7 runs (113 atoms): 56 to 130 s each on one shared H100.", "searches for lower electronic states, and single points in r²SCAN, PBEsol and RPBE, in our DFT code, 8 runs (112 to 113 atoms): 33 to 125 s each on one H200.", "r²SCAN relaxations and elastic bands in our DFT code, for a guest in a void, 8 runs (113 atoms): 14 to 83 s each on one H100.", "searches for lower electronic states, and single points in r²SCAN, PBEsol and RPBE, in our DFT code, 4 runs (112 to 113 atoms): 33 to 106 s each on one H100.", "a search for paths on the learned potential PET-MAD-S 1.6 (113 atoms): 2,526 s on 4 vCPUs (AMD EPYC).", "r²SCAN relaxation of an element's crystal in our DFT code (1 atoms): 9 s on 8 vCPUs (AMD EPYC).", "PBEsol relaxation of an element's crystal in our DFT code (1 atoms): 7 s on 8 vCPUs (AMD EPYC).", "RPBE relaxation of an element's crystal in our DFT code (1 atoms): 9 s on 8 vCPUs (AMD EPYC)."]}